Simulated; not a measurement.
{"formula": "Y3ScO6", "space_group": "Ia-3", "property": "phonon spectrum", "method": {"name": "harmonic phonons by finite displacements in r²SCAN", "program": "The DFT code for the forces and phonopy 4.13 for the interpolation, with our own scripts for the force constants and sums", "known_error": "In our tests of r²SCAN on insulators without moments, the highest optical frequency at Γ, without any longitudinal shift, was typically 1.3% from the measured one (91 crystals) and the entropy at 298 K 1.2% (62), with nine in ten within about 6 and 4%, but one soft polar mode was 30% too low."}, "notes": ["The force constants are from frozen waves at 3 distinct wavevectors, on a superlattice that is at least 18 Å across.", "The LO–TO splitting is from Born charges and ε∞ found by perturbation theory with r²SCAN.", "The optical frequencies at Γ are without the shift of the longitudinal modes.", "The sums over the modes are given whether or not the crystal survives to each temperature, and leave out anharmonicity and thermal expansion.", "An instability between the calculated wavevectors could be missed, as could a weak one to a uniform strain.", "The Debye temperature is that of a Debye spectrum with the same mean frequency, and can lie far from the usual one, which rests on the sound waves.", "The dispersion's lines are in the reciprocal axes of the conventional cell, and run from Γ up to the wave that doubles the primitive cell. A point with * is interpolated, which is least sure for the lowest branches, and can make a real mode imaginary. At ζ = 0 the longitudinal modes have their shift for that direction. Only the lowest and the highest modes are listed, and … stands for the rest.", "The remaining notes are on the crystal's structure and ground state.", "The gap in r²SCAN is typically 20 to 30% too narrow, by our tests."], "caution": "The crystal's structure or ground state is in some doubt; see the notes after the results.", "structure": {"cell": {"a": 10.421}, "sites": [["Y", "24d", 0.2856, 0, 0.25], ["Sc", "8a", 0, 0, 0], ["O", "48e", 0.0921, 0.1357, 0.6277]], "relaxed_in": "r²SCAN", "starting_structure": "an ordered model of a disordered alloy, made by putting other elements into a structure from the Materials Project or the Crystallography Open Database and relaxing it with the learned potential PET-OMat"}, "values": {"has_imaginary_modes": false, "highest_frequency_cm-1": 634, "optical_frequencies_at_gamma_cm-1": [125, 125, 125, 136, 136, 136, 139, 139, 139, 144, 144, 149, 165, 173, 173, 173, 176, 176, 176, 179, 179, 179, 188, 188, 201, 201, 201, 231, 231, 231, 234, 234, 234, 241, 254, 254, 254, 260, 260, 260, 274, 274, 278, 278, 278, 293, 312, 312, 314, 314, 314, 314, 314, 314, 331, 331, 331, 335, 335, 335, 338, 338, 338, 351, 351, 351, 352, 352, 352, 354, 354, 364, 378, 378, 378, 381, 381, 381, 382, 382, 400, 400, 400, 407, 407, 432, 432, 432, 439, 439, 439, 442, 445, 463, 463, 463, 477, 477, 477, 495, 495, 495, 527, 527, 527, 540, 570, 572, 572, 572, 580, 580, 600, 600, 604, 604, 604], "highest_longitudinal_frequency_at_gamma_cm-1": 634, "frequencies_at_zone_boundary_cm-1": {"N": [77, 77, 89, 89, 110, 110, 127, 127, 136, 136, 139, 139, 148, 148, 159, 159, 165, 165, 168, 168, 172, 172, 178, 178, 188, 188, 190, 190, 205, 205, 210, 210, 229, 229, 240, 240, 247, 247, 262, 262, 270, 270, 284, 284, 286, 286, 288, 288, 293, 293, 303, 303, 307, 307, 308, 308, 317, 317, 327, 327, 327, 327, 338, 338, 342, 342, 344, 344, 353, 353, 356, 356, 364, 364, 367, 367, 378, 378, 382, 382, 399, 399, 407, 407, 411, 411, 417, 417, 420, 420, 426, 426, 441, 441, 457, 457, 472, 472, 474, 474, 486, 486, 490, 490, 533, 533, 540, 540, 563, 563, 575, 575, 582, 582, 590, 590, 610, 610, 622, 622], "H": [101, 101, 104, 104, 104, 118, 118, 125, 125, 125, 125, 130, 146, 146, 146, 149, 149, 149, 157, 157, 185, 185, 185, 194, 194, 194, 198, 198, 198, 208, 208, 228, 228, 228, 247, 247, 247, 263, 263, 263, 263, 263, 263, 263, 263, 270, 270, 291, 296, 296, 296, 304, 304, 309, 309, 309, 316, 316, 316, 326, 328, 328, 341, 341, 341, 346, 346, 346, 350, 350, 353, 353, 353, 368, 368, 368, 376, 376, 381, 381, 381, 385, 402, 412, 412, 412, 421, 421, 428, 428, 428, 450, 450, 451, 451, 451, 477, 477, 477, 480, 480, 480, 491, 491, 520, 520, 520, 566, 569, 569, 569, 574, 574, 574, 607, 607, 607, 621, 621, 621]}, "dispersion_cm-1": {"(ζ, 0, 0)": {"ζ = 0": [0, 0, 0, 125, 125, 125, 136, 136, 136, 139, 139, 139, 144, 144, 149, 165, 173, 173, 174, 176, 176, 176, 179, 179, 179, 188, 188, 201, 201, 203, 231, 231, "…", 572, 572, 580, 580, 600, 600, 604, 604, 604, 634], "ζ = 1/2*": [61, 62, 109, 112, 117, 117, 122, 123, 125, 128, 137, 141, 142, 145, 156, "…", 602, 603, 612, 618, 628], "ζ = 1": [101, 101, 104, 104, 104, 118, 118, 125, 125, 125, 125, 130, 146, 146, 146, 149, 149, 149, 157, 157, 185, 185, 185, 194, 194, 194, 198, 198, 198, 208, 208, 228, 228, 228, "…", 566, 569, 569, 569, 574, 574, 574, 607, 607, 607, 621, 621, 621]}, "(ζ, ζ, 0)": {"ζ = 0": [0, 0, 0, 125, 125, 125, 136, 136, 136, 139, 139, 139, 144, 144, 149, 165, 173, 173, 174, 176, 176, 176, 179, 179, 179, 188, 188, 201, 201, 203, 231, 231, "…", 572, 572, 580, 580, 600, 600, 604, 604, 604, 634], "ζ = 1/4*": [41, 45, 78, 108, 120, 121, 126, 127, 128, 139, 140, 144, 150, 153, 156, "…", 595, 606, 610, 613, 630], "ζ = 1/2": [77, 77, 89, 89, 110, 110, 127, 127, 136, 136, 139, 139, 148, 148, 159, 159, 165, 165, 168, 168, 172, 172, 178, 178, 188, 188, 190, 190, 205, 205, "…", 575, 575, 582, 582, 590, 590, 610, 610, 622, 622]}, "(ζ, ζ, ζ)": {"ζ = 0": [0, 0, 0, 125, 125, 125, 136, 136, 136, 139, 139, 139, 144, 144, 149, 165, 173, 173, 174, 176, 176, 176, 179, 179, 179, 188, 188, 201, 201, 203, 231, 231, "…", 572, 572, 580, 580, 600, 600, 604, 604, 604, 634], "ζ = 1/2*": [91, 91, 91, 91, 93, 93, 93, 93, 149, 149, 149, 149, 162, 162, 162, 162, 168, 168, 168, 168, 179, 179, 179, 179, 186, 186, 186, 186, 203, 203, 203, 203, 227, 227, 227, 227, 263, 263, 263, 263, 279, 279, 279, 279, 287, 287, 287, 287, 296, 296, 296, 296, 308, 308, 308, 308, 313, 313, 313, 313, "…", 489, 489, 489, 489, 538, 538, 538, 538, 570, 570, 570, 570, 584, 584, 584, 584, 615, 615, 615, 615], "ζ = 1": [101, 101, 104, 104, 104, 118, 118, 125, 125, 125, 125, 130, 146, 146, 146, 149, 149, 149, 157, 157, 185, 185, 185, 194, 194, 194, 198, 198, 198, 208, 208, 228, 228, 228, "…", 566, 569, 569, 569, 574, 574, 574, 607, 607, 607, 621, 621, 621]}}, "density_of_states": {"bin_width_cm-1": 40, "percent_of_modes": [0, 1, 4, 8, 10, 6, 7, 12, 12, 8, 9, 6, 3, 4, 6, 4]}, "mean_frequency_cm-1": 331, "mean_frequency_by_element_cm-1": {"Y": 205, "Sc": 259, "O": 407}, "debye_temperature_of_the_mean_frequency_K": 636, "widest_gap_cm-1": 25, "branch_groups": [{"branches": 104, "range_cm-1": [0, 495], "kinetic_energy_percent": {"O": 55, "Y": 34, "Sc": 11}}, {"branches": 16, "range_cm-1": [520, 634], "kinetic_energy_percent": {"O": 93}}], "zero_point_energy_meV_per_atom": 61.6, "vibrational_free_energy_meV_per_atom": {"50 K": 62, "100 K": 60, "200 K": 53, "298 K": 37, "600 K": -48, "1000 K": -218}, "vibrational_entropy_J_per_K_mol_atoms": {"50 K": 0.7, "100 K": 3.7, "200 K": 11.7, "298 K": 18.9, "600 K": 34.2, "1000 K": 46.5}, "isochoric_heat_capacity_J_per_K_mol_atoms": {"50 K": 2.0, "100 K": 7.3, "200 K": 15.9, "298 K": 19.9, "600 K": 23.5, "1000 K": 24.4}, "isochoric_specific_heat_at_298_K_J_per_g_K": 0.487, "mean_on_site_force_constant_N_per_m": {"Y": 266, "Sc": 203, "O": 169}, "rms_displacement_along_one_axis_at_298_K_Å": {"Y": 0.061, "Sc": 0.067, "O": 0.074}, "rms_displacement_along_one_axis_at_0_K_Å": {"Y": 0.034, "Sc": 0.041, "O": 0.054}}, "ground_state": {"method": "r²SCAN", "program": "dft", "energy_above_hull_meV_per_atom": 29, "magnetic_order": "none"}, "notes_on_the_results": {"notes": ["The zone's boundary is listed only where a wave doubles the cell. The softest mode there has 70% of its kinetic energy on Y, 19% on O and 10% on Sc, and moves the atoms mostly across the wavevector.", "The remaining notes are on the crystal's structure and ground state.", "The crystal lies 29 meV per atom above another structure of this formula, one built by analogy with a form of Ho₃ScO₆, in space group R-3."]}, "run_times": {"this_property": ["r²SCAN single point (40 atoms, 32 k-points): 21 s on 4 vCPUs (AMD EPYC).", "r²SCAN single point, 48 runs: from 21 s (40 atoms, 32 k-points) to 64 s (80 atoms, 16 k-points) on 16 vCPUs (AMD EPYC), summing to 35 min.", "r²SCAN DFPT permittivity and Born charges with their ground state (40 atoms, 3×3×3 k-mesh, further k-points of its own for the field's response): 36 s on 16 vCPUs (AMD EPYC).", "phonopy, phonon spectrum and thermal properties from given force constants (40 atoms): 8 s on 4 vCPUs (Intel Xeon).", "phonopy, phonon density of states from given force constants (40 atoms): 3 s on 4 vCPUs (AMD EPYC).", "phonopy, phonon dispersion from given force constants (40 atoms): 2 s on 4 vCPUs (AMD EPYC).", "Together these used 9.5 vCPU-hours."]}}